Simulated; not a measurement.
{"material": "amorphous Si₅₀Zn₂₆Al₂₄ oxide", "family": "silicate glasses and oxynitrides", "design": {"base": "Si", "second": "Al", "second_percent": 24, "third": "Zn", "third_percent": 26, "fourth": null, "fourth_percent": 0, "nitrogen": 0}, "nominal_atomic_percent": {"Al": 9.16, "O": 61.83, "Si": 19.08, "Zn": 9.92}, "method": "The learned potential PET-MAD-S 1.6 cooled 6 melts of about 100 atoms (starting temperature 3900 to 4100 K) at 87 to 91 K/ps, with its pressure corrected to DFT's, to 45% of their starting temperature, and then to 300 K in a few ps. r²SCAN+rVV10 then relaxed each glass's atoms and volume at 0 K. Springs kept the hot anions from pairing. So fast a quench leaves more disorder than a real glass has, and the composition may really crystallise or unmix. VASP then calculated the cells in r²SCAN+rVV10 at one k-point, without spin. A cell counts as relaxed if no force is over 0.15 eV/Å. A learned potential proposes how the ions follow a strain or a field, and directions in which it slides are pinned. That can leave one cell's modulus a fifth too high. The moduli are Voigt's averages, an upper bound. Neighbours are counted within 1.32 times the cation's usual distance to its three nearest anions, and their means are over the cations. The mean bond length averages each kind of bond's median. The formation energy is from the elements' crystals and molecules, whose runs had their own cutoff and k-meshes, with no correction. The electrons' responses are plain r²SCAN's. The spectrum is of independent electrons on a finer mesh, with the empty bands raised by HSE06's shift. Tauc's line is fitted where α is 30,000 to 200,000 per cm, and no gap is given where it ends well below the cells' lowest transitions. The index is at 633 nm, from ε∞ in a finite field, with that spectrum's dispersion.", "check_against_measurements": {"summary": "Against measurements on dense films and bulk glasses of oxides and oxynitrides, this method's mean error, and its root-mean-square error in a change, were: density 1% low and 5% (45 cases); Young's modulus 18% low and 21% (29 cases); index 1% high and 3% (34 cases); dielectric constant κ 3% low and 37% (76 cases); Tauc gap 13% low and 23% (31 cases, and 1 with no value). Over amorphous materials of all sorts, they were 1% high and 2% for 50 bond lengths, and 1% high and 13% for 53 coordination numbers. No formation energy or thermal conductivity was compared.", "properties": {"density": {"bar": "met", "least_change_taken_as_resolved": "12%"}, "Young's modulus": {"bar": "missed, with an error in a change of 21% (23% among films), against a bar of 11% and 64% for predicting no change", "least_change_taken_as_resolved": "26%"}, "refractive index": {"bar": "missed, with an error in a change of 4.1% among films, against a bar of 3.5% and 19% for predicting no change", "least_change_taken_as_resolved": "7%"}, "dielectric constant κ": {"bar": "missed, with an error in a change of 37% (45% among films), against a bar of 15% and 90% for predicting no change", "least_change_taken_as_resolved": "45%"}, "Tauc gap": {"bar": "missed, with an error in a change of 23%, against a bar of 9% and 39% for predicting no change", "least_change_taken_as_resolved": "26%"}, "mean bond length": {"bar": "missed, with an error in a change of 2.7% among films, against a bar of 2% and 22% for predicting no change", "least_change_taken_as_resolved": "4%"}, "mean coordination number": {"bar": "missed, with an error in a change of 13% (15% among films), against a bar of 10% and 69% for predicting no change", "least_change_taken_as_resolved": "17%"}}}, "density_g_per_cm3": {"mean": 3.128, "standard_error": 0.044, "cells": 6}, "youngs_modulus_gpa": {"mean": 79.595, "standard_error": 4.265, "cells": 6}, "refractive_index": {"mean": 1.622, "standard_error": 0.008, "cells": 4}, "static_dielectric_constant": {"mean": 6.648, "standard_error": 0.17, "cells": 4}, "tauc_gap_ev": {"mean": 4.662, "standard_error": 0.058, "cells": 4}, "mean_coordination": {"mean": 4.075, "standard_error": 0.028, "cells": 6}, "mean_bond_length_angstrom": {"mean": 1.757, "standard_error": 0.003, "cells": 6}, "formation_energy_ev_per_atom": {"mean": -2.733, "standard_error": 0.007, "cells": 6}, "reuss_lower_bound_on_youngs_modulus_gpa": 70.21, "neighbours": {"Al": {"O": {"number": 4.204, "median_distance_angstrom": 1.769}}, "O": {"Al": {"number": 0.615, "median_distance_angstrom": 1.769}, "Si": {"number": 1.238, "median_distance_angstrom": 1.625}, "Zn": {"number": 0.664, "median_distance_angstrom": 1.992}}, "Si": {"O": {"number": 4.009, "median_distance_angstrom": 1.625}}, "Zn": {"O": {"number": 4.083, "median_distance_angstrom": 1.992}}}, "spectrum": {"note": "Near and below the gap it includes the defect states that so fast a quench leaves.", "photon_energy_ev": [3.7, 4.2, 4.7, 5.2, 5.7, 6.2, 6.7, 7.2, 7.7], "epsilon_2": [0.0, 0.0, 0.001, 0.034, 0.121, 0.244, 0.346, 0.488, 0.619]}, "notes_on_the_results": {"remarks": ["HSE06's highest filled and lowest empty levels at Γ, which may be a defect's, lie 4.99, 4.96, 4.84, 5.00 eV apart in the cells. It puts the six levels on each side of the gap 1.34 eV further apart, on average, than r²SCAN does.", "Tauc's line is fitted to the cells' mean r²SCAN spectrum of independent electrons, raised by that much, where α is 30,000 to 200,000 cm⁻¹. α first reaches 10,000 cm⁻¹ at 5.50 eV and 100,000 cm⁻¹ at 7.25 eV.", "The cells' own indices are 1.629, 1.598, 1.632, 1.629, and those cells' mean density is 3.178 g/cm³."]}, "run_times": ["melt and quench on the learned potential PET-MAD-S 1.6 (with VASP's single points, to correct its pressure), 6 runs (97 to 102 atoms): 6,044 to 9,189 s each on 4 vCPUs (AMD EPYC).", "r²SCAN+rVV10 relaxation in VASP, 6 runs (97 to 102 atoms): 634 to 2,244 s each on 16 vCPUs (AMD EPYC, Intel Xeon).", "r²SCAN response to a field in VASP, 4 runs (97 to 102 atoms): 559 to 1,742 s each on 16 vCPUs (AMD EPYC, Intel Xeon).", "r²SCAN+rVV10 force constants in VASP, 4 runs (97 to 102 atoms): 885 to 1,335 s each on 16 vCPUs (AMD EPYC, Intel Xeon).", "r²SCAN+rVV10 elastic constants in VASP, 6 runs (97 to 102 atoms): 1,580 to 2,166 s each on 16 vCPUs (AMD EPYC, Intel Xeon).", "HSE06 levels in VASP, 4 runs (97 to 102 atoms): 112 to 243 s each on 16 vCPUs (AMD EPYC, Intel Xeon).", "r²SCAN optical spectrum in VASP, 4 runs (97 to 102 atoms): 520 to 1,385 s each on 16 vCPUs (AMD EPYC)."]}